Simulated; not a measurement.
{"material": "amorphous SiO₂/largely crystalline HfO₂ with an oxide layer of 75% Sr and 25% Ti", "family": "dipole layers between amorphous silica and largely crystalline hafnia", "design": {"dopant": "Ti", "codopant": "Sr", "share": 75}, "added_cations_1e14_per_cm2": {"Sr": 5.44, "Ti": 1.81}, "method": "Learned potentials made this structure. NEP89 quenched the two films, and PET-MAD relaxed them, and then, with every mass set to 25 u, melted the middle of the stack at 5000 K, held it at 3200 K for 4.5 ps, cooled it to 1400 K in 9 ps and then to 100 K, and relaxed it. r²SCAN at 500 eV (PAW, Γ point, dipole correction) then relaxed it for up to 12 steps, towards 0.12 eV/Å. Atoms tagged 0 stayed where the potentials put them, and those tagged 2 moved as one body. The undoped stacks' and crystalline oxides' values were calculated beforehand in the DFT code, with the same PAW files. A threshold shift is the vacuum step of a blank, which is the same stack with a layer of HfO₂, less this stack's.", "check_against_measurements": "This method missed its check: for six elements, differences between mean shifts were 0.32 V off, where 0.25 was allowed and predicting no change gives 0.44. That supports a large change's direction, and not its size. The other quantities are unchecked. Measured with Sr alone, in other stacks: the most negative of five caps of unknown dose (Kirsch et al., Applied Physics Letters, 2008), whose shifts were 0.25 to 0.6 V in size (Sivasubramani et al., VLSI Symposium 2007). Measured with Ti alone, in other stacks: about +0.25 V for 1 nm of its oxide (Maeng et al., Applied Physics Letters 96, 082905, 2010).", "limits": "There is no silicon channel, gate metal or fixed charge, and the layer was put at the interface by hand. The potentials have no explicit long-range electrostatics. PET-MAD's energies favour large dipoles more than r²SCAN's do, so it probably exaggerates differences between layers. The slab's free faces can set its gap. The melt's height is fixed by an assumed volume for each oxide, which the added thickness mostly repeats.", "note": "This is one small glass. Its step scatters from glass to glass by 0.6 to 1.2 V, depending on the layer, so only the mean of many is a prediction. A state's shares are as the DFT code divides it among the atoms, and another division would give other shares.", "zero_of_the_shifts": "The blank only adds HfO₂ to HfO₂, which should shift nothing, yet its vacuum step lies 0.26 ± 0.05 V from that of the stack with no layer, for an unknown cause. So the zero of these shifts is unsure by about that much, and those from the blank were mostly more negative than the measured ones.", "threshold_shift_of_all_cells_V": {"mean": -0.927, "standard_error": 0.08, "cells": 128, "mean_from_the_stack_with_no_layer": -0.662}, "r2SCAN": {"vacuum_step_hafnia_less_silica_eV": -0.966, "slab_gap_eV": 3.432, "highest_filled_state_shares": {"O": 0.95, "Si": 0.0, "Hf": 0.04, "Sr": 0.01, "Ti": 0.0}, "lowest_empty_state_shares": {"O": 0.2, "Si": 0.02, "Hf": 0.01, "Sr": 0.01, "Ti": 0.77}, "threshold_shift_V": -0.709, "largest_force_left_eV_per_angstrom": 0.179, "dopants": {"Sr": {"effective_coordination_number": 5.43, "oxygen_bond_angstrom": 2.531, "share_of_its_oxygens_on_Si": 0.46, "share_of_its_oxygens_on_Hf": 0.57}, "Ti": {"effective_coordination_number": 4.23, "oxygen_bond_angstrom": 1.85, "share_of_its_oxygens_on_Si": 0.62, "share_of_its_oxygens_on_Hf": 0.12}}, "Si_O_Si_bridges": 42, "oxygens_on_one_Si": 13, "O_O_bonds": 0}, "structure_from_the_learned_potentials": {"cell_angstrom": [10.5, 10.5, 29.0], "elements": "O O O Si O O O Si Si Si O O O O Si O O O O O O O O O O Si Si O O O Si Si O Si O O Si O O O Si Si Si O Si O O Si O O O O O O O O Si O Si O O Si Si O Si O Si Si O Si O O O Hf O O Hf O O Hf O O O Hf O O Hf Hf Hf O O Hf Hf O O O Hf Hf O O O O O O O Hf O Hf Hf Hf O O O O O O O Hf O O Hf O O Hf O Hf O O O Hf Hf O Hf O O O O O O O O Hf Hf O Sr O Sr O O Sr O Sr Ti Sr O O Ti O O O O Sr", "tags": "100111011010110110000010100110101110001000001010011100100010110000110111221221111112122221112211212222122111121212221111221121111111212112222121111111111111111111", "positions_angstrom": [[5.986, 7.811, 10.786], [8.244, 7.063, 5.162], [1.873, 1.411, 6.981], [8.69, 4.734, 11.467], [10.401, 2.561, 11.022], [2.524, 6.11, 10.089], [1.326, 9.439, 7.25], [2.669, 6.033, 11.725], [0.59, 2.298, 9.582], [7.905, 9.722, 8.457], [2.393, 3.05, 14.403], [9.821, 8.393, 6.44], [4.659, 6.983, 15.316], [3.826, 1.949, 12.519], [4.308, 3.884, 6.37], [4.004, 10.164, 14.02], [4.47, 3.751, 10.509], [9.495, 9.501, 8.787], [7.973, 9.884, 5.247], [5.726, 4.216, 5.647], [7.394, 2.097, 5.514], [3.8, 10.243, 7.475], [9.526, 1.224, 13.322], [7.485, 3.846, 7.564], [2.501, 4.473, 12.218], [7.238, 3.66, 5.951], [0.405, 1.994, 6.73], [2.278, 10.439, 12.132], [1.525, 7.032, 12.297], [1.698, 5.361, 7.717], [6.174, 9.424, 11.032], [2.68, 9.256, 8.098], [1.858, 3.342, 9.366], [1.546, 10.068, 10.72], [1.157, 0.806, 9.776], [7.784, 0.582, 7.576], [1.443, 4.853, 6.186], [3.001, 4.612, 5.676], [8.485, 3.478, 12.439], [8.394, 4.509, 5.172], [8.338, 4.94, 8.421], [3.43, 1.327, 7.371], [1.965, 6.646, 8.656], [0.536, 7.417, 8.713], [9.111, 1.99, 11.957], [4.382, 4.26, 7.974], [8.857, 4.304, 9.82], [0.031, 8.687, 7.843], [7.431, 8.528, 7.419], [2.602, 9.36, 9.719], [4.825, 10.287, 11.357], [8.053, 1.396, 10.95], [0.649, 3.451, 6.094], [0.347, 5.81, 5.383], [6.786, 9.945, 9.602], [4.195, 2.248, 6.283], [9.213, 5.822, 5.698], [9.158, 5.789, 7.325], [3.295, 3.369, 13.086], [9.852, 1.128, 5.85], [9.88, 5.692, 11.897], [3.827, 0.308, 12.571], [8.248, 0.815, 6.023], [3.086, 7.684, 8.038], [8.273, 8.459, 6.003], [10.147, 2.132, 8.126], [7.251, 6.818, 10.487], [3.535, 3.488, 9.281], [3.798, 1.894, 8.843], [5.133, 3.861, 15.335], [0.33, 9.122, 11.118], [7.115, 9.73, 12.284], [9.223, 1.045, 21.562], [5.3, 9.881, 22.263], [1.829, 6.447, 20.242], [4.026, 2.739, 23.461], [5.499, 6.202, 21.95], [5.268, 9.397, 20.211], [9.558, 7.867, 21.081], [2.673, 1.005, 19.412], [4.056, 5.986, 18.932], [8.855, 2.939, 18.462], [9.917, 8.153, 17.984], [2.919, 7.764, 23.207], [4.517, 0.728, 18.534], [1.131, 4.415, 21.768], [5.393, 2.669, 21.92], [7.853, 1.002, 23.098], [0.462, 6.411, 21.75], [6.302, 4.999, 15.339], [3.628, 2.955, 19.121], [6.526, 0.341, 19.438], [2.679, 4.418, 23.07], [3.48, 9.719, 23.656], [8.964, 3.796, 21.281], [6.28, 4.486, 18.133], [0.061, 2.613, 22.027], [0.624, 9.724, 17.739], [6.098, 8.15, 22.752], [6.948, 5.989, 23.448], [3.885, 4.322, 21.425], [6.413, 4.387, 21.543], [1.463, 4.306, 17.992], [8.813, 9.523, 23.061], [1.225, 8.36, 22.298], [2.5, 4.594, 19.691], [9.959, 0.736, 17.119], [1.817, 4.303, 15.984], [7.83, 4.173, 19.52], [8.074, 7.624, 22.622], [7.605, 9.916, 15.161], [9.222, 2.672, 23.58], [6.259, 2.488, 19.804], [1.548, 2.748, 23.632], [1.649, 6.173, 23.511], [1.203, 0.756, 22.092], [1.194, 9.251, 15.91], [5.431, 6.265, 17.221], [1.199, 2.581, 19.99], [4.032, 6.567, 12.488], [10.31, 9.852, 21.499], [3.953, 7.792, 21.549], [2.502, 9.375, 18.888], [5.276, 2.644, 17.999], [6.237, 0.059, 23.838], [0.215, 2.452, 18.024], [7.11, 6.916, 20.851], [6.752, 1.088, 17.614], [9.018, 5.694, 19.295], [3.8, 8.041, 19.428], [5.581, 6.246, 13.758], [4.009, 4.34, 16.442], [7.985, 4.315, 22.946], [9.696, 8.225, 13.546], [6.516, 0.94, 21.534], [7.238, 7.057, 17.545], [0.212, 3.096, 16.081], [6.747, 2.754, 23.428], [9.378, 6.048, 22.958], [3.903, 0.942, 21.584], [4.104, 6.03, 23.469], [8.359, 7.606, 19.146], [2.778, 1.138, 23.231], [1.891, 1.211, 17.649], [9.607, 7.057, 15.869], [4.648, 4.121, 13.765], [6.32, 2.247, 9.748], [7.287, 6.092, 9.027], [0.478, 10.44, 19.736], [5.29, 10.013, 16.156], [4.82, 8.133, 17.745], [0.995, 0.946, 14.718], [10.188, 7.572, 11.888], [2.494, 7.927, 14.405], [7.096, 7.456, 13.906], [1.239, 6.007, 15.423], [7.975, 9.049, 13.694], [7.221, 5.553, 11.569], [8.591, 7.663, 10.808], [7.985, 9.561, 19.627], [5.57, 2.404, 15.81], [8.207, 1.75, 15.762]]}, "structure_after_r2SCAN": {"cell_angstrom": [10.5, 10.5, 29.0], "elements": "O O O Si O O O Si Si Si O O O O Si O O O O O O O O O O Si Si O O O Si Si O Si O O Si O O O Si Si Si O Si O O Si O O O O O O O O Si O Si O O Si Si O Si O Si Si O Si O O O Hf O O Hf O O Hf O O O Hf O O Hf Hf Hf O O Hf Hf O O O Hf Hf O O O O O O O Hf O Hf Hf Hf O O O O O O O Hf O O Hf O O Hf O Hf O O O Hf Hf O Hf O O O O O O O O Hf Hf O Sr O Sr O O Sr O Sr Ti Sr O O Ti O O O O Sr", "tags": "100111011010110110000010100110101110001000001010011100100010110000110111221221111112122221112211212222122111121212221111221121111111212112222121111111111111111111", "positions_angstrom": [[6.109, 7.684, 10.888], [8.244, 7.063, 5.162], [1.873, 1.411, 6.981], [8.795, 4.667, 11.47], [10.51, 2.53, 11.008], [2.609, 6.008, 9.972], [1.326, 9.439, 7.25], [2.747, 6.07, 11.595], [0.59, 2.284, 9.518], [7.905, 9.722, 8.457], [2.869, 2.887, 13.833], [9.821, 8.393, 6.44], [4.927, 7.014, 14.848], [4.309, 1.84, 12.074], [4.308, 3.884, 6.37], [4.108, 10.11, 13.733], [4.206, 3.735, 10.622], [9.495, 9.501, 8.787], [7.973, 9.884, 5.247], [5.726, 4.216, 5.647], [7.394, 2.097, 5.514], [3.8, 10.243, 7.475], [9.428, 0.896, 12.993], [7.485, 3.846, 7.564], [2.512, 4.573, 12.158], [7.238, 3.66, 5.951], [0.405, 1.994, 6.73], [2.302, 10.648, 11.985], [1.601, 7.113, 12.051], [1.698, 5.361, 7.717], [6.167, 9.314, 10.979], [2.68, 9.256, 8.098], [1.826, 3.353, 9.278], [1.516, 10.111, 10.658], [1.183, 0.803, 9.642], [7.784, 0.582, 7.576], [1.443, 4.853, 6.186], [3.001, 4.612, 5.676], [8.498, 3.306, 12.295], [8.394, 4.509, 5.172], [8.338, 4.94, 8.421], [3.43, 1.327, 7.371], [1.965, 6.646, 8.656], [0.536, 7.417, 8.713], [9.149, 1.853, 11.712], [4.382, 4.26, 7.974], [9.023, 4.421, 9.806], [0.031, 8.687, 7.843], [7.431, 8.528, 7.419], [2.552, 9.318, 9.713], [4.728, 10.041, 11.084], [8.231, 1.36, 10.538], [0.649, 3.451, 6.094], [0.347, 5.81, 5.383], [6.742, 9.823, 9.551], [4.195, 2.248, 6.283], [9.213, 5.822, 5.698], [9.158, 5.789, 7.325], [3.66, 3.384, 12.421], [9.852, 1.128, 5.85], [9.88, 5.642, 12.094], [3.918, 0.272, 12.32], [8.248, 0.815, 6.023], [3.086, 7.684, 8.038], [8.273, 8.459, 6.003], [10.147, 2.132, 8.126], [7.373, 6.75, 10.442], [3.465, 3.501, 9.216], [3.798, 1.894, 8.843], [5.432, 3.902, 14.693], [0.286, 9.232, 11.116], [7.017, 9.94, 12.161], [9.444, 1.011, 20.917], [5.521, 9.847, 21.618], [2.053, 6.424, 19.594], [4.247, 2.705, 22.815], [5.72, 6.168, 21.305], [5.487, 9.364, 19.581], [9.78, 7.842, 20.433], [2.908, 0.971, 18.762], [4.282, 5.93, 18.338], [9.101, 3.021, 17.705], [10.096, 8.065, 17.257], [3.14, 7.73, 22.562], [4.758, 0.696, 17.903], [1.352, 4.381, 21.122], [5.614, 2.635, 21.275], [8.074, 0.968, 22.453], [0.683, 6.377, 21.105], [6.612, 5.052, 14.736], [3.881, 2.92, 18.507], [6.751, 0.308, 18.828], [2.9, 4.384, 22.425], [3.701, 9.685, 23.01], [9.179, 3.742, 20.632], [6.525, 4.456, 17.527], [0.282, 2.579, 21.382], [0.77, 9.671, 17.16], [6.319, 8.116, 22.107], [7.169, 5.955, 22.802], [4.106, 4.288, 20.78], [6.634, 4.353, 20.898], [1.79, 4.242, 17.301], [9.034, 9.489, 22.416], [1.446, 8.326, 21.652], [2.754, 4.565, 19.038], [10.204, 0.749, 16.525], [2.106, 4.242, 15.276], [8.079, 4.156, 18.875], [8.295, 7.59, 21.977], [7.828, 9.971, 14.904], [9.443, 2.638, 22.935], [6.528, 2.465, 19.177], [1.769, 2.714, 22.987], [1.87, 6.139, 22.866], [1.424, 0.722, 21.447], [1.588, 9.393, 15.441], [5.645, 6.221, 16.662], [1.407, 2.562, 19.343], [4.117, 6.648, 12.224], [10.531, 9.818, 20.854], [4.174, 7.758, 20.904], [2.718, 9.351, 18.257], [5.53, 2.621, 17.378], [6.458, 0.025, 23.193], [0.491, 2.478, 17.383], [7.326, 6.883, 20.2], [6.981, 1.1, 17.033], [9.29, 5.677, 18.705], [3.977, 8.001, 18.826], [5.872, 6.386, 13.26], [4.302, 4.4, 15.788], [8.206, 4.281, 22.3], [9.882, 8.25, 13.417], [6.737, 0.906, 20.888], [7.48, 6.974, 16.943], [0.464, 3.095, 15.396], [6.968, 2.72, 22.783], [9.599, 6.014, 22.313], [4.124, 0.908, 20.939], [4.325, 5.996, 22.824], [8.597, 7.576, 18.513], [2.999, 1.104, 22.586], [2.137, 1.243, 17.022], [9.566, 6.625, 15.324], [5.005, 4.152, 13.116], [6.052, 1.911, 10.174], [7.238, 6.036, 9.001], [0.715, 10.416, 19.114], [5.486, 9.951, 15.697], [5.073, 8.09, 17.214], [1.246, 0.936, 14.282], [10.288, 7.557, 11.816], [2.722, 7.89, 14.159], [7.338, 7.65, 13.511], [1.428, 5.951, 14.885], [8.245, 9.31, 13.401], [7.309, 5.484, 11.531], [8.712, 7.583, 10.679], [8.231, 9.538, 18.98], [5.878, 2.461, 15.2], [8.431, 1.859, 15.287]]}, "run_times": ["melt and quench of 2 cells with the learned potential PET-MAD, 64 runs (162 atoms): 2,042 to 5,028 s each on 4 vCPUs (AMD EPYC, Intel Xeon).", "r²SCAN relaxation, 128 runs (162 atoms): 118 to 1,230 s each on 16 vCPUs (AMD EPYC, Intel Xeon).", "HSE06 single point, 4 runs (162 atoms): 370 to 527 s each on 16 vCPUs (AMD EPYC)."]}